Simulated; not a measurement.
{"formula": "Y4PtGe8", "space_group": "Pmm2", "property": "electric field gradients and quadrupole couplings", "method": {"name": "r²SCAN", "program": "dft", "known_error": "These runs use's own PAW data, which differ from the ground state's."}, "notes": ["The gradients are for atoms at rest. Vzz is the tensor's principal value of largest size. A coupling is the size of eQVzz/h, for the isotope's tabulated quadrupole moment Q (Stone, IAEA, INDC(NDS)-0833, 2021). A site's number counts its element's sites in the structure's order.", "Spin–orbit coupling is left out, which can move the gradients at and beside Pt. In our tests it moved some heavy elements' by next to nothing, and Bi's in Bi₂Se₃ by over half.", "We haven't compared a gradient at Pt with measurement, so the known error doesn't cover it."], "caution": "Some of these results are doubtful; see the notes after them.", "values": {"sites": {"Y1": {"Vzz_1e21_V_per_m2": -3.25, "asymmetry": 0.72}, "Y2": {"Vzz_1e21_V_per_m2": -1.62, "asymmetry": 0.32}, "Y3": {"Vzz_1e21_V_per_m2": -1.58, "asymmetry": 0.12}, "Y4": {"Vzz_1e21_V_per_m2": 4.5, "asymmetry": 0.34}, "Pt": {"Vzz_1e21_V_per_m2": 2.46, "asymmetry": 0.61, "Vzz_axis": "along b"}, "Ge1": {"Vzz_1e21_V_per_m2": -16.7, "asymmetry": 0.03, "isotope": "73Ge", "quadrupole_coupling_size_MHz": 79.3, "highest_NQR_line_MHz": 13.2}, "Ge2": {"Vzz_1e21_V_per_m2": -3.63, "asymmetry": 0.75, "isotope": "73Ge", "quadrupole_coupling_size_MHz": 17.2, "highest_NQR_line_MHz": 2.73}, "Ge3": {"Vzz_1e21_V_per_m2": -9.58, "asymmetry": 0.75, "isotope": "73Ge", "quadrupole_coupling_size_MHz": 45.4, "highest_NQR_line_MHz": 7.21}, "Ge4": {"Vzz_1e21_V_per_m2": -12.7, "asymmetry": 0.73, "isotope": "73Ge", "quadrupole_coupling_size_MHz": 60.1, "highest_NQR_line_MHz": 9.58}, "Ge5": {"Vzz_1e21_V_per_m2": -10.5, "asymmetry": 0.2, "isotope": "73Ge", "quadrupole_coupling_size_MHz": 49.6, "highest_NQR_line_MHz": 8.25}, "Ge6": {"Vzz_1e21_V_per_m2": 14.0, "asymmetry": 0.82, "isotope": "73Ge", "quadrupole_coupling_size_MHz": 66.3, "highest_NQR_line_MHz": 10.4}, "Ge7": {"Vzz_1e21_V_per_m2": -7.83, "asymmetry": 0.55, "isotope": "73Ge", "quadrupole_coupling_size_MHz": 37.1, "highest_NQR_line_MHz": 6.03}, "Ge8": {"Vzz_1e21_V_per_m2": -18.0, "asymmetry": 0.04, "isotope": "73Ge", "quadrupole_coupling_size_MHz": 85.3, "highest_NQR_line_MHz": 14.2}}}, "structure": {"cell": {"a": 3.966, "b": 4.059, "c": 16.876}, "sites": [["Y", "1a", 0, 0, 0], ["Y", "1b", 0, 0.5, 0.4865], ["Y", "1c", 0.5, 0, 0.2093], ["Y", "1d", 0.5, 0.5, 0.7], ["Pt", "1a", 0, 0, 0.7748], ["Ge", "1a", 0, 0, 0.3512], ["Ge", "1a", 0, 0, 0.6309], ["Ge", "1b", 0, 0.5, 0.1547], ["Ge", "1b", 0, 0.5, 0.8657], ["Ge", "1c", 0.5, 0, 0.5398], ["Ge", "1c", 0.5, 0, 0.8665], ["Ge", "1d", 0.5, 0.5, 0.0611], ["Ge", "1d", 0.5, 0.5, 0.3449]], "relaxed_in": "r²SCAN", "starting_structure": "a calculated one from the Alexandria database"}, "ground_state": {"method": "r²SCAN", "program": "dft", "energy_above_hull_meV_per_atom": 61, "magnetic_order": "none"}, "notes_on_the_results": {"notes": ["At Pt, a coarser mesh of k-points changes the gradient by 16%.", "By Löwdin's projections in the DFT code, Pt's d orbitals hold 8.97 electrons, and dxy + dx²−y² − (dxz + dyz)/2 − dz² is +0.01, with z along the axis of Vzz. These counts move charge from anions to cations, so they compare only between sites with like neighbours, and to about 0.03 electron. A positive imbalance makes Vzz more positive, but uneven p orbitals, which aren't counted, often outweigh it.", "The gradient at Pt is what is left of large parts that cancel.", "At Y1, Y2, Y3, Y4, Ge1, Ge2, Ge3, Ge4, Ge5, Ge6, Ge7 and Ge8, a coarser mesh of k-points may change the gradient by up to a quarter, or by 0.04 × 10²¹ V/m² where it is small.", "Where the asymmetry is near 1, Vzz's sign and axis say little."]}, "run_times": {"this_property": ["r²SCAN single point with electric field gradients (13 atoms, 702 k-points): 3.3 min on 4 vCPUs (Intel Xeon).", "r²SCAN single point with electric field gradients on a coarser k-mesh as a check (13 atoms, 324 k-points): 44 s on 4 vCPUs (Intel Xeon).", "r²SCAN single point (13 atoms, 324 k-points): 28 s on 16 vCPUs (AMD EPYC).", "Together these used 24 vCPU-minutes."]}}